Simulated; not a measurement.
{"formula": "Li2B2O4(OH)4", "space_group": "P2_1/c", "property": "effective masses", "method": {"name": "r²SCAN+rVV10 without spin–orbit coupling or phonons, as the bare bands' conductivity masses, averaged over each edge's carriers at 300 K", "program": "The DFT code and BoltzTraP2 26.3.1", "known_error": "We have no test on bands as narrow as its holes', whose masses depend strongly on the functional, and whose real carriers often hop as small polarons, while in our tests the electrons' masses of 12 semiconductors were 8% off HSE06's."}, "notes": ["The layers lie in the bc plane.", "A carrier's mass is the harmonic mean over directions.", "The distance to the next band is the least at one k-point, among the states within 0.1 eV of the edge.", "Values are capped at 50 mₑ. A heavier mass is only rough, and the interpolation's noise can make it far too light.", "Coordinates of k are in the reciprocal axes of the conventional cell.", "The remaining notes are on the crystal's structure and ground state.", "The gap in r²SCAN+rVV10 is typically 20 to 30% too narrow, by our tests."], "structure": {"cell": {"a": 6.954, "b": 7.775, "c": 4.987, "beta": 98.92}, "sites": [["Li", "4e", 0.0971, 0.1744, 0.0623], ["H", "4e", 0.3439, 0.7207, 0.2603], ["H", "4e", 0.3963, 0.1339, 0.4149], ["B", "4e", 0.2004, 0.5332, 0.0287], ["O", "4e", 0.0528, 0.6235, 0.8231], ["O", "4e", 0.1046, -0.0006, 0.7719], ["O", "4e", 0.2557, 0.127, 0.415], ["O", "4e", 0.3565, 0.6537, 0.0985]], "relaxed_in": "r²SCAN+rVV10", "starting_structure": "a measured one from the Crystallography Open Database"}, "values": {"electron_mass_mₑ": 1.4, "electron_masses_by_direction_mₑ": {"along b": 0.94, "at 23° from the normal to the ab plane": 1.3, "at 10° from [10−1]": 2.9}, "electron_mass_within_layers_mₑ": 1.2, "electron_density_of_states_mass_mₑ": 1.5, "effective_density_of_conduction_states_at_300_K_per_cm3": 4.5e+19, "conduction_bottom_at": "zone-boundary point k = (0.5, 0, 0)", "distance_to_the_next_conduction_band_eV": 0.69, "hole_mass_mₑ": 4.9, "hole_masses_by_direction_mₑ": {"along c": 3.1, "along b": 3.6, "normal to the bc plane": "over 50"}, "hole_mass_within_layers_mₑ": 3.3, "hole_density_of_states_mass_mₑ": 7.6, "effective_density_of_valence_states_at_300_K_per_cm3": 5.3e+20, "valence_top_at": "Γ", "distance_to_the_next_valence_band_eV": 0.0}, "ground_state": {"method": "r²SCAN+rVV10", "program": "dft", "energy_above_hull_meV_per_atom": 97, "magnetic_order": "none"}, "notes_on_the_results": {"notes": ["The valence band comes within 0.02 eV of its top at the zone-boundary point k = (0.5, 0, 0) too.", "Holes, whose edge lies at Γ: 3.11 mₑ along c, 3.56 along b and 80 normal to the bc plane, with a harmonic mean of 4.88. Within the layers the mass runs from 3.11 mₑ along c to 3.56 along b, with a harmonic mean of 3.32. Their band comes within 0.02 eV of that edge at the zone-boundary point k = (0.5, 0, 0), where the gap counts as direct. Their density-of-states mass, with all bands and valleys, is 7.61 mₑ. At the edge's own wavevector, the next band lies 0.07 eV lower. Among the states within 0.1 eV of the edge, that vertical distance falls to zero."]}, "run_times": {"this_property": ["r²SCAN+rVV10 single point with band energies, 6 runs (32 atoms, 45 k-points): from 6 s (bands at 1 k-point) to 17 s (bands at 320 k-points) on 16 vCPUs (AMD EPYC), summing to 78 s.", "BoltzTraP2, band interpolation and Boltzmann transport (32 atoms, 6 bands, 576 irreducible k-points): 6 s on 4 vCPUs (AMD EPYC).", "Together these used 21 vCPU-minutes."]}}